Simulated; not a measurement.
{"formula": "Na2Mn3O7", "space_group": "P-1", "property": "magnetic ordering temperature, exchange couplings and magnons", "method": {"name": "r²SCAN+U (U = 1.7 eV on Mn) fit to collinear orders' energies, with a classical Monte Carlo", "program": "The DFT code and UppASD 6.0.2", "known_error": "On oxides and fluorides with a U it was mostly too low, and came within a quarter of the measured ordering temperature for 7 of 9 in our first test but only 1 of 11 in a second, where it gave 0.1 to 2 times the measured one, and it was far too high for a ferromagnetic iodide."}, "notes": ["These values belong to the calculated collinear order, which may well not be the real one, and another order would have others.", "The couplings are from the energies of collinear orders, with the relaxed crystal held. 24 runs were made, in cells of up to 48 atoms. The k-meshes have 16 to 36 points.", "The model leaves out anisotropy, which can hold a collinear order against a small gain.", "The Curie–Weiss temperature is much rougher than an ordering temperature, and can have the wrong sign where couplings compete.", "A coupling's neighbours are the number of such pairs that an atom of its first site has, on average.", "With the same couplings, quantum spins S would have mean-field and Curie–Weiss temperatures (S + 1)/S times as large as these classical ones.", "With a U the couplings and magnons may still be too strong. Classical spins order too low, which can hide that in the temperature.", "An element's sites are numbered as they come in the structure.", "The remaining notes are on the crystal's structure and ground state.", "In our tests on oxides, the gap in r²SCAN with a U missed measured ones by 0.5 eV on average, and was about as often too wide as too narrow.", "r²SCAN+U can choose the wrong magnetic order, or give one to a crystal that really has none."], "caution": "Some of these results are doubtful; see the notes after them.", "values": {"curie_temperature_K": null, "mean_field_temperature_K": null, "curie_weiss_temperature_K": 51, "model_keeps_the_order": false, "magnon_bandwidth_meV": null, "mean_spins_with_what_they_induce_μB": {"Mn1": 3.0, "Mn2": 3.0, "Mn3": 3.0}, "chief_couplings": [{"pair": "Mn2–Mn3", "distance_Å": 2.8, "neighbours": 1, "J_meV": 1.49}, {"pair": "Mn2–Mn3", "distance_Å": 2.92, "neighbours": 1, "J_meV": 4.3}, {"pair": "Mn2–Mn3", "distance_Å": 4.89, "neighbours": 1, "J_meV": -1.81}, {"pair": "Mn1–Mn2", "distance_Å": 2.81, "neighbours": 1, "J_meV": 1.42}, {"pair": "Mn1–Mn2", "distance_Å": 2.94, "neighbours": 1, "J_meV": 2.71}, {"pair": "Mn1–Mn3", "distance_Å": 2.81, "neighbours": 1, "J_meV": 0.65}, {"pair": "Mn1–Mn3", "distance_Å": 2.94, "neighbours": 1, "J_meV": 1.53}, {"pair": "Mn1–Mn3", "distance_Å": 4.85, "neighbours": 1, "J_meV": 0.98}, {"pair": "Mn2–Mn2", "distance_Å": 2.93, "neighbours": 1, "J_meV": 3.11}, {"pair": "Mn2–Mn2", "distance_Å": 4.94, "neighbours": 1, "J_meV": 2.95}, {"pair": "Mn3–Mn3", "distance_Å": 2.93, "neighbours": 1, "J_meV": 4.88}, {"pair": "Mn1–Mn1", "distance_Å": 2.95, "neighbours": 1, "J_meV": 7.86}, {"pair": "Mn1–Mn1", "distance_Å": 5.64, "neighbours": 1, "J_meV": -1.99}]}, "structure": {"cell": {"a": 6.7, "b": 6.739, "c": 7.552, "alpha": 103.6, "beta": 109.24, "gamma": 111.29}, "sites": [["Na", "2i", 0.1637, 0.1721, 0.4362], ["Na", "2i", 0.2387, 0.3139, 0.0225], ["Mn", "2i", 0.1423, 0.6399, 0.4193], ["Mn", "2i", 0.2793, 0.7808, 0.8584], ["Mn", "2i", 0.4232, 0.9206, 0.279], ["O", "2i", 0.0469, 0.356, 0.2216], ["O", "2i", 0.1132, 0.8006, 0.2536], ["O", "2i", 0.1894, 0.5105, 0.6337], ["O", "2i", 0.2372, 0.9144, 0.6529], ["O", "2i", 0.3703, 0.6816, 0.0635], ["O", "2i", 0.3771, 0.0563, 0.0855], ["O", "2i", 0.4714, 0.7927, 0.4815]], "relaxed_in": "r²SCAN+U (U = 1.7 eV on Mn)", "starting_structure": "a calculated one from the Materials Project"}, "ground_state": {"method": "r²SCAN+U", "program": "dft", "energy_above_hull_meV_per_atom": 0, "magnetic_order": "ferromagnetic", "kind_of_order_is_decided_in_this_method": false}, "notes_on_the_results": {"notes": ["They are fitted to E = −Σ J e·e over pairs of unit vectors, so a positive J favours parallel spins. There are 16 couplings, out to 5.6 Å, which take in those of longer bonds. Of the couplings, 3 are too small to tell from none, and taken as none. The fit has no separate term for 4 bonds within that reach. The fit misses the energies by 0.18 meV per spin, where those energies span 11 meV per spin. So large a misfit could hide weak couplings that matter, so the results are rough.", "All of one atom's couplings add up to: Mn1 +13.2, Mn2 +14.2, Mn3 +12.0 meV.", "Cooled in UppASD, the model ends in another collinear order, 0.66 meV per spin below this order. That gain is 9.2% of the cooled state's energy. In that state the Mn1–Mn1 pairs at 5.64 Å that are parallel in this order have a mean cosine of −1.00.", "In a classical Monte Carlo (UppASD) the cooled state orders at 27 K, against 58 K in mean field. Since that state isn't the collinear order that was calculated, neither of its temperatures is given as a value. In one direction the order has next to no stiffness, so the Monte Carlo's figure depends much on the shape of the sample that was simulated, and isn't given as a value.", "The remaining notes are on the crystal's structure and ground state.", "The magnetic order is undecided, since the lowest states are too close to rank with confidence.", "The gap depends on the order: in r²SCAN+U and on the same k-points, another state, with opposed spins and no net moment, has a gap that is 0.09 eV wider."]}, "run_times": {"this_property": ["r²SCAN+U single point, 24 runs (spin-polarised): from 8 s (24 atoms, 36 k-points) to 25 s (48 atoms, 18 k-points) on 16 vCPUs (AMD EPYC), summing to 6.8 min.", "UppASD, classical Heisenberg Monte Carlo temperature scan with the model's ground state (6 spins and 21 couplings per cell, supercells of some thousands of spins): 35 s on 16 vCPUs (Intel Xeon).", "Together these used 2.0 vCPU-hours."]}}